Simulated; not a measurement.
{"formula": "YbAs", "space_group": "Fm-3m", "property": "a calculation that gave no result", "of": "the elastic constants, and the bulk, shear and Young's moduli, in a hybrid", "method": {"name": "small strains in a hybrid, starting from the crystal as relaxed in HSEsol", "program": "dft", "in_general": "The crystal is strained slightly along each independent direction, in the hybrid that relaxed it and its own magnetic order. Each cell's atoms are relaxed on a coarse k-mesh, and r²SCAN's change of stress on a fine one corrects for that, except in a magnetic or correlated insulator, or where a strain nearly closes r²SCAN's gap. The moduli are Hill's means at 0 K. The DFT code relaxes the crystal and each strained cell's atoms, and gives the stresses. Our own scripts combine them and fit the constants."}, "notes": ["Its times may leave out other runs that it had begun."], "structure": {"cell": {"a": 5.729}, "sites": [["Yb", "4a", 0, 0, 0], ["As", "4b", 0.5, 0.5, 0.5]], "relaxed_in": "HSEsol", "starting_structure": "a measured one from the Crystallography Open Database"}, "notes_on_the_results": {"notes": ["The electrons did not reach self-consistency."]}, "run_times": {"this_calculation": ["r²SCAN relaxation in a fixed cell for the elastic constants, 4 runs (4 atoms, 4,212 k-points, spin-polarised, 1 step): 80 s to 6.0 min each on 16 vCPUs (AMD EPYC), summing to 13 min.", "r²SCAN relaxation in a fixed cell for the elastic constants, with its SCF unconverged, 6 runs (4 atoms, 4,212 k-points, spin-polarised): 3.5 to 17 min each on 16 vCPUs, summing to 43 min.", "Together these used 15 vCPU-hours."]}}